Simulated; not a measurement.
{"formula": "MgF2", "space_group": "P4_2/mnm", "property": "the elastic constants, and the bulk, shear and Young's moduli", "method": {"name": "small strains, starting from the crystal as relaxed in LAK", "program": "VASP 6.6.1", "run_in": "LAK", "as_run": ["VASP strained the relaxed crystal, in LAK."], "in_general": "The cell is strained slightly along each independent direction, its atoms are relaxed, and the elastic constants are read from the stresses, in the ground state's own method and magnetic order. The moduli are Hill's means for a dense polycrystal at 0 K. They say how a perfect crystal gives at first, and nothing of when it yields or breaks. Our DFT code, VASP or ABINIT gives the forces and stresses, and our own scripts fit the constants to them. Outside our DFT code they also relax the atoms, and they correct VASP's stress for its cutoff."}, "notes": ["VASP strained the relaxed crystal, in LAK."], "values": {"bulk_modulus_in_GPa": 111, "shear_modulus_in_GPa": 56, "Young's_modulus_in_GPa": 144}, "structure": {"cell": {"a": 4.607, "c": 3.04}, "sites": [["Mg", "2a", 0, 0, 0], ["F", "4f", 0.3028, 0.3028, 0]], "relaxed_in": "LAK", "starting_structure": "a measured one from the Crystallography Open Database"}, "notes_on_the_results": {"notes": ["Elastic constants in GPa (atoms relaxed under strains of about 1%, x along a and y in the plane of a and b): C₁₁ = 149, C₁₂ = 104, C₁₃ = 69.8, C₃₃ = 214, C₄₄ = 59.5, C₆₆ = 107.", "A polycrystal, by Hill's mean: bulk modulus 111 GPa, shear modulus 55.9 GPa, Young's modulus 144 GPa, Poisson's ratio 0.28."]}, "run_times": {"this_calculation": ["The learned potential PET-OMat, finite-difference Hessian to precondition DFT's relaxation, 4 runs (6 atoms): 9 to 11 s each on 4 vCPUs (AMD EPYC), summing to 40 s.", "VASP, LAK relaxation in a fixed cell for the elastic constants, 2 runs (6 atoms, 300 k-points, 4 steps): 90 s to 1.7 min each on 16 vCPUs (AMD EPYC).", "VASP, LAK relaxation in a fixed cell for the elastic constants, 2 runs (6 atoms, 300 k-points, 2 steps): 1.8 min each on 4 vCPUs (AMD EPYC).", "Together these used 68 vCPU-minutes."]}}